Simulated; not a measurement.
{"formula": "Eu2(CN2)Cl2", "space_group": "C2/m", "property": "refractive index and optical absorption", "method": {"name": "r²SCAN by independent particles, moved to HSE06's gap, without excitons, local fields, phonons or spin–orbit coupling", "program": "dft", "known_error": "We have no test on magnets, and in our tests on 54 other crystals with direct gaps over 1.2 eV, it missed the refractive index measured below the gap by 3% on average."}, "notes": ["The onsets share the error of HSE06's gap. In our tests on three rock-salt chalcogenides of divalent europium, HSE06's gap was 1 to 1.5 eV narrower than the measured one, and we have no test on its other compounds.", "Coordinates of k are in the reciprocal axes of the conventional cell.", "The remaining notes are on the crystal's structure and ground state.", "r²SCAN can make the volume of a compound of divalent Eu 5% too small.", "r²SCAN puts europium's filled 4f states too high, so the real gap may be much wider than r²SCAN's.", "r²SCAN can choose the wrong magnetic order, or give one to a crystal that really has none."], "caution": "Some of these results are doubtful; see the notes after them.", "structure": {"cell": {"a": 9.626, "b": 4.192, "c": 7.188, "beta": 98.31}, "sites": [["Eu", "4i", 0.3185, 0, 0.23], ["C", "2a", 0, 0, 0], ["N", "4i", 0.1158, 0, 0.9466], ["Cl", "4i", 0.3714, 0, 0.6501]], "relaxed_in": "r²SCAN", "starting_structure": "a measured one from the Crystallography Open Database"}, "values": {"refractive_index_at_long_wavelengths": 1.89, "electronic_permittivity": 3.58, "refractive_index_at_589_nm": 1.96, "refractive_index_at_589_nm_by_polarisation": {"at 25° from c": 1.88, "along b": 1.9, "at 17° from a": 2.1}, "birefringence_at_long_wavelengths": 0.212, "birefringence_at_589_nm": 0.226, "abbe_number": 14, "onset_of_direct_absorption_at_1_per_μm_eV": 3.28, "onset_above_band_gap_eV": 0.14, "onset_of_direct_absorption_at_10_per_μm_eV": 3.37, "direct_absorption_at_589_nm_per_μm": 0, "efficiency_of_an_ideal_solar_cell_0.5_μm_thick_by_direct_absorption_percent": 2.3}, "ground_state": {"method": "r²SCAN", "program": "dft", "energy_above_hull_meV_per_atom": 0, "magnetic_order": "ferromagnetic"}, "notes_on_the_results": {"notes": ["Every transition is moved up by 2.06 eV, which makes the least direct gap 3.20 eV, as in HSE06. The band gap in HSE06 is 3.13 eV, and without phonons nothing is absorbed between the two.", "The transition across r²SCAN's least direct gap, at the zone-boundary point k = (1, 0, 0), is forbidden or nearly so: its Kane energy 2|p|²/m is under 0.01 eV. No transition at that point up to 3.0 eV higher has a mean Kane energy of 1 eV.", "The polarisations' onsets lie close together: their spread, from where one reaches 1 per μm to where all do, is 0.02 eV.", "Up to 10 eV, the mean ε₂, smoothed, has peaks of 2.7 at 3.5 eV, 1.8 at 4.1 eV, 1.1 at 5.1 eV and 2.4 at 7.8 eV.", "Sunlight (AM1.5G) offers 1.2 mA/cm² above the band gap of 3.13 eV, of which a film 500 nm thick on a mirror, with no reflection at its front, absorbs 0.9 by direct transitions. With only the radiative loss of a perfect absorber with that gap, a film's efficiency would be 2.3%. That is as uncertain as the absorption near the edge.", "The shift exceeds the gap that it corrects, so the strength of the absorption near the edge is uncertain. Where that absorption is strong, the index is uncertain too, even at long wavelengths. In a magnet one shift for all transitions is crude, and those within an ion's own shell, which colour many such crystals, are missing. Local fields, which are strong in a molecule or a molecular ion, would lower the index most along its bonds, and can halve the birefringence. r²SCAN misplaces the f levels of Eu, so the transitions from or to them are unreliable."]}, "run_times": {"this_property": ["HSE06 single point with band energies (7 atoms, 60 k-points, bands at 5 k-points, spin-polarised): 23 s on 16 vCPUs (AMD EPYC).", "r²SCAN single point with independent-particle optics, 2 runs (7 atoms, 320 k-points, spin-polarised): 25 s (1 k-point for the optics, 35 empty bands) and 1.9 min (53 empty bands) on 16 vCPUs (AMD EPYC).", "Together these used 43 vCPU-minutes."]}}